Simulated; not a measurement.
{"material": "WB₂ on GaN(0001)", "family": "contacts to nitride semiconductors", "design": {"semiconductor": "GaN", "face": "(0001)", "contact": "WB2"}, "name": "WB₂ on GaN(0001)", "semiconductor": "GaN", "semiconductor_face": "(0001)", "contact": "WB2", "contact_structure": "relaxed from COD 1510852", "contact_space_group": "P6_3/mmc", "spin": "none, so any magnetic order is left out", "terminating_element": null, "segregated_element": null, "method": "Periodic cells of alternating semiconductor and contact, each with two interfaces and its own orientation of the contact, which takes the strain. The learned potential PET-MAD chose each cell's endings and arrangement. Our DFT code then relaxed all but the semiconductor's middle in r²SCAN (PAW, 480 eV). A barrier joins r²SCAN's Fermi level to the bulk's HSE06 band edges through the electrostatic potential in that middle, with spin–orbit coupling in the valence edge. It is the named face's, and the interface energy is the mean of that face's and the opposite one's. The interface energy is against the bulk semiconductor and the strained contact, whose strain energy is the learned potential's, at the chemical potentials given, which are in the middle of any range that is left free, and against the pure element for any added atoms. That with no reservoir has each cell at the potentials that favour it least, of those that the two crystals allow. A relaxation has settled once its forces are under 0.12 eV/Å and the next step promises under 0.03 eV, or once they are under 0.35 eV/Å and two steps have gained under 0.03 eV.", "check_against_measurements": {"summary": "This method failed its comparison with measurements on such contacts. Against published electron barriers of 13 contacts on GaN and AlN, it was 1.16 eV off (root mean square), though studies of n-type and p-type layers differ by more than that among themselves. Within one study, the difference between two contacts was 1.00 eV off, which is worse than the 0.42 eV of predicting none. AlGaN₂, BN, most compounds and interface energies are unchecked. That comparison came before the search was made to favour stoichiometric faces, and a rerun of most of its cases was still worse than predicting none. The calculated gaps of GaN and AlN are 3.15 and 5.61 eV, against a measured 3.43 (Liu et al., MRS Proceedings) and 6.02 (Physical Review B 82, 075208, 2010). So these values are this method's, and aren't known to be a real contact's.", "properties": {}}, "notes": ["with one cell, the barrier is that of the arrangement found, and another search could give a different one", "on this polar face the barrier is rough, as the potential's slope in the semiconductor's middle is followed in a straight line to the face", "every interface is clean and at 0 K; the search lets the outer 3 to 4 Å of each crystal mix, which for a reactive metal can take up most or all of the contact, as that may be only 11 Å thick", "the search is short and can miss the lowest arrangement, and the barriers have no image lowering or band bending", "the k-mesh is shifted to leave out the zone's centre, so states at a band's very edge aren't sampled; a negative barrier means that the Fermi level lies in the band, and its size is rough", "VASP supplied the band edges' small steps from the k-mesh to the true extrema, and the spin–orbit shift", "in choosing the cells, any more or less N than a stoichiometric face has was priced at whichever end of the semiconductor's range of chemical potentials favours it least", "the search could add or remove outer atoms, so the element that meets the contact needn't be the one that usually ends this face"], "electron_barrier_eV": 1.24, "hole_barrier_eV": 1.91, "hse06_band_gap_eV": 3.15, "interface_energy_J_per_m2": 1.26, "interface_energy_with_no_reservoir_J_per_m2": 1.64, "values_are": "means over the cells", "cells_without_a_result": 0, "barrier_standard_error_eV": 0.27, "barrier_standard_error_is": "from the 0.27 eV by which such a contact's cells usually scatter", "chemical_potentials_against_the_elements_eV": {"Ga": -0.65, "N": -0.65, "W": -0.5, "B": -0.25}, "cells": [{"contact_face": "(0001)", "contact_strains_percent": [5.9, 5.9], "area_angstrom2": 26.4, "formula": "B41Ga27N27W18", "electron_barrier_eV": 1.24, "hole_barrier_eV": 1.91, "interface_energy_J_per_m2": 1.26, "rough_electron_barrier_at_the_opposite_face_eV": -0.02, "k_mesh": [6, 6, 1], "largest_force_eV_per_angstrom": 0.1, "relaxation_settled": true, "thickest_mixed_layer_angstrom": 0.0, "contact_atoms": 59, "contact_atoms_over_3.6_angstrom_from_the_semiconductors": 45, "structure_from_the_learned_potential": {"lattice_angstrom": [[0.0, 5.523, 0.0], [-4.783, -2.761, 0.0], [1.577, 2.758, 45.664]], "species": ["B", "B", "B", "W", "W", "W", "B", "B", "B", "B", "B", "N", "N", "N", "Ga", "Ga", "Ga", "N", "N", "N", "Ga", "Ga", "Ga", "N", "N", "N", "Ga", "Ga", "Ga", "N", "N", "N", "Ga", "Ga", "Ga", "N", "N", "N", "Ga", "Ga", "Ga", "N", "N", "N", "Ga", "Ga", "Ga", "N", "N", "N", "Ga", "Ga", "Ga", "N", "N", "N", "Ga", "Ga", "Ga", "N", "N", "N", "Ga", "Ga", "Ga", "B", "B", "B", "B", "B", "B", "W", "W", "W", "B", "B", "B", "B", "B", "B", "W", "W", "W", "B", "B", "B", "B", "B", "B", "W", "W", "W", "B", "B", "B", "B", "B", "B", "W", "W", "W", "B", "B", "B", "B", "B", "B", "W", "W", "W", "B", "B", "B"], "cartesian_positions_angstrom": [[-3.174, -0.002, -15.416], [0.009, 0.009, -15.415], [-1.592, 2.76, -15.415], [-1.496, 4.553, -13.827], [-3.266, 1.795, -13.827], [0.007, 1.943, -13.826], [-3.18, -1.838, -12.723], [-1.587, 0.922, -12.722], [-4.775, -2.638, -12.259], [-1.692, 2.702, -12.259], [-3.075, -0.061, -12.26], [-4.777, 2.761, -10.721], [-3.184, 0.001, -10.721], [-1.587, 2.763, -10.721], [-1.585, 4.601, -10.048], [-3.187, 1.839, -10.048], [-4.777, -0.916, -10.048], [-1.589, 4.601, -8.112], [-3.187, 1.84, -8.112], [-4.779, -0.918, -8.112], [-4.779, -2.759, -7.452], [-3.184, 0.0, -7.452], [-1.592, 2.761, -7.452], [-3.188, 0.0, -5.515], [0.002, -0.001, -5.515], [-1.592, 2.762, -5.515], [0.002, 1.841, -4.862], [-1.593, -0.919, -4.862], [-3.186, 1.841, -4.862], [0.0, 1.841, -2.917], [-1.594, -0.92, -2.917], [-3.188, 1.841, -2.917], [-3.188, 0.0, -2.277], [0.0, 0.0, -2.277], [-1.594, 2.761, -2.277], [-3.188, 0.0, -0.32], [0.0, 0.0, -0.32], [-1.594, 2.761, -0.32], [0.0, 1.841, 0.32], [-1.594, -0.92, 0.32], [-3.188, 1.841, 0.32], [0.0, 1.841, 2.277], [-1.594, -0.92, 2.277], [-3.188, 1.841, 2.277], [-3.188, 0.0, 2.917], [0.0, 0.0, 2.917], [-1.594, 2.761, 2.917], [-3.189, -0.0, 4.871], [-0.002, -0.0, 4.871], [-1.595, 2.76, 4.871], [-0.001, 1.841, 5.508], [-1.595, -0.921, 5.508], [-3.19, 1.841, 5.508], [-1.597, -0.921, 7.463], [-3.191, 1.84, 7.463], [-0.003, 1.84, 7.463], [-1.597, 2.761, 8.096], [-4.785, -2.761, 8.096], [-3.191, -0.0, 8.096], [-1.599, 2.76, 10.052], [-0.004, 5.521, 10.052], [-3.193, -0.002, 10.052], [-0.004, 1.84, 10.695], [-3.192, 1.84, 10.695], [-1.598, -0.921, 10.695], [-4.782, -0.924, 12.901], [-3.188, 1.837, 12.901], [-1.593, 4.598, 12.901], [-3.187, 3.678, 13.024], [-4.782, 0.916, 13.024], [-1.593, 0.916, 13.024], [-4.782, 2.761, 14.476], [-1.594, 2.761, 14.476], [-3.188, -0.0, 14.476], [-3.188, 1.837, 16.013], [-1.594, 4.598, 16.013], [-4.783, -0.925, 16.013], [-3.19, -0.004, 16.671], [-4.784, 2.757, 16.671], [-1.595, 2.757, 16.671], [-4.784, -0.924, 18.233], [-1.596, 4.598, 18.233], [-3.19, 1.837, 18.233], [-4.785, 0.918, 19.737], [-1.596, 0.918, 19.737], [-3.191, 3.68, 19.737], [-3.19, -0.002, 19.738], [-4.784, 2.76, 19.738], [-1.596, 2.76, 19.738], [-4.785, -0.923, 21.248], [-1.597, 4.6, 21.248], [-3.191, 1.839, 21.248], [-3.193, -0.003, 22.814], [-4.787, 2.758, 22.814], [-1.599, 2.758, 22.814], [-4.788, -0.924, 23.463], [-1.599, 4.598, 23.463], [-3.194, 1.837, 23.463], [-3.194, -0.002, 25.03], [-4.789, 2.76, 25.029], [-1.6, 2.76, 25.029], [-4.789, -0.921, 26.538], [-1.602, 4.601, 26.538], [-3.195, 1.841, 26.538], [-4.789, 0.92, 26.539], [-1.601, 0.92, 26.539], [-3.195, 3.681, 26.54], [-3.195, 0.004, 28.049], [-4.792, 2.761, 28.049], [-1.599, 2.761, 28.049], [-4.795, -0.918, 29.618], [-1.597, 4.604, 29.617], [-3.197, 1.834, 29.618]]}, "structure_relaxed_in_r2scan": {"lattice_angstrom": [[0.0, 5.523, 0.0], [-4.783, -2.761, 0.0], [1.583, 2.758, 45.617]], "species": ["B", "B", "B", "W", "W", "W", "B", "B", "B", "B", "B", "N", "N", "N", "Ga", "Ga", "Ga", "N", "N", "N", "Ga", "Ga", "Ga", "N", "N", "N", "Ga", "Ga", "Ga", "N", "N", "N", "Ga", "Ga", "Ga", "N", "N", "N", "Ga", "Ga", "Ga", "N", "N", "N", "Ga", "Ga", "Ga", "N", "N", "N", "Ga", "Ga", "Ga", "N", "N", "N", "Ga", "Ga", "Ga", "N", "N", "N", "Ga", "Ga", "Ga", "B", "B", "B", "B", "B", "B", "W", "W", "W", "B", "B", "B", "B", "B", "B", "W", "W", "W", "B", "B", "B", "B", "B", "B", "W", "W", "W", "B", "B", "B", "B", "B", "B", "W", "W", "W", "B", "B", "B", "B", "B", "B", "W", "W", "W", "B", "B", "B"], "cartesian_positions_angstrom": [[-3.198, 0.01, -15.364], [0.008, -0.015, -15.365], [-1.573, 2.768, -15.365], [-1.482, 4.542, -13.788], [-3.285, 1.786, -13.791], [0.002, 1.958, -13.791], [-3.182, -1.839, -12.708], [-1.589, 0.92, -12.708], [-4.777, -2.635, -12.253], [-1.697, 2.699, -12.253], [-3.074, -0.062, -12.255], [-4.778, 2.761, -10.702], [-3.186, 0.002, -10.704], [-1.589, 2.763, -10.702], [-1.586, 4.601, -10.051], [-3.188, 1.839, -10.05], [-4.778, -0.914, -10.05], [-1.59, 4.602, -8.106], [-3.187, 1.841, -8.105], [-4.779, -0.918, -8.105], [-4.78, -2.76, -7.454], [-3.184, 0.0, -7.454], [-1.592, 2.762, -7.454], [-3.187, 0.0, -5.511], [0.002, 0.0, -5.511], [-1.592, 2.762, -5.511], [0.001, 1.841, -4.862], [-1.593, -0.92, -4.862], [-3.187, 1.841, -4.862], [0.0, 1.841, -2.917], [-1.594, -0.92, -2.917], [-3.188, 1.841, -2.917], [-3.188, 0.0, -2.277], [0.0, 0.0, -2.277], [-1.594, 2.761, -2.277], [-3.188, 0.0, -0.32], [0.0, 0.0, -0.32], [-1.594, 2.761, -0.32], [0.0, 1.841, 0.32], [-1.594, -0.92, 0.32], [-3.188, 1.841, 0.32], [0.0, 1.841, 2.277], [-1.594, -0.92, 2.277], [-3.188, 1.841, 2.277], [-3.188, 0.0, 2.917], [0.0, 0.0, 2.917], [-1.594, 2.761, 2.917], [-3.188, -0.001, 4.866], [0.0, -0.001, 4.866], [-1.594, 2.76, 4.866], [0.001, 1.84, 5.508], [-1.594, -0.922, 5.508], [-3.188, 1.84, 5.508], [-1.593, -0.923, 7.457], [-3.187, 1.838, 7.457], [0.001, 1.838, 7.457], [-1.593, 2.759, 8.098], [-4.782, -2.764, 8.098], [-3.187, -0.003, 8.098], [-1.592, 2.758, 10.045], [0.002, 5.519, 10.045], [-3.187, -0.004, 10.045], [0.002, 1.837, 10.704], [-3.186, 1.837, 10.704], [-1.592, -0.924, 10.704], [-4.786, -0.922, 12.908], [-3.192, 1.838, 12.908], [-1.598, 4.6, 12.908], [-3.194, 3.681, 13.041], [-4.788, 0.92, 13.039], [-1.6, 0.919, 13.039], [-4.786, 2.759, 14.474], [-1.597, 2.759, 14.474], [-3.192, -0.002, 14.474], [-3.191, 1.837, 15.993], [-1.596, 4.599, 15.993], [-4.785, -0.924, 15.993], [-3.189, -0.004, 16.673], [-4.783, 2.757, 16.673], [-1.593, 2.756, 16.673], [-4.789, -0.922, 18.228], [-1.599, 4.598, 18.229], [-3.192, 1.84, 18.229], [-4.786, 0.918, 19.735], [-1.598, 0.917, 19.735], [-3.192, 3.679, 19.737], [-3.191, -0.004, 19.735], [-4.785, 2.758, 19.735], [-1.597, 2.758, 19.735], [-4.786, -0.924, 21.253], [-1.597, 4.601, 21.253], [-3.194, 1.836, 21.253], [-3.189, -0.006, 22.806], [-4.782, 2.757, 22.806], [-1.594, 2.756, 22.806], [-4.786, -0.924, 23.473], [-1.598, 4.597, 23.471], [-3.191, 1.838, 23.471], [-3.193, -0.002, 25.024], [-4.788, 2.758, 25.024], [-1.602, 2.76, 25.023], [-4.787, -0.923, 26.544], [-1.602, 4.599, 26.543], [-3.194, 1.841, 26.543], [-4.789, 0.918, 26.537], [-1.6, 0.918, 26.537], [-3.195, 3.68, 26.545], [-3.194, 0.002, 28.033], [-4.792, 2.757, 28.033], [-1.592, 2.754, 28.032], [-4.78, -0.928, 29.634], [-1.607, 4.595, 29.631], [-3.194, 1.847, 29.631]]}}], "notes_on_the_results": {"notes": ["the search could add or remove atoms at the chemical potentials given, as if from a reservoir, and the interface energy includes what that gained; had the two crystals been their only source, with pure elements left over, the same cells would give 1.64 J/m², or less if those elements reacted in turn"]}, "run_times": ["structure search with the learned potential PET-MAD, 3 runs (113 to 302 atoms): 537 to 2,196 s each on 16 vCPUs (Intel Xeon).", "r²SCAN relaxation in our DFT code (113 atoms): 189 s on 16 vCPUs (AMD EPYC).", "r²SCAN single point in our DFT code (113 atoms): 510 s on 16 vCPUs (AMD EPYC)."]}